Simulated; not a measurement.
{"formula": "SrAgZnSn2", "space_group": "I-4m2", "property": "Bader charges", "method": {"name": "r²SCAN, with Bader's analysis of the density", "program": "our DFT code", "known_error": "In our tests on over 100 crystals, our DFT code's and VASP's mean charges of an element differed by 0.01 e in the median, and by about 0.3 e at most, in perchlorates, where our DFT code's match a calculation with all the electrons."}, "notes": ["A Bader charge is not an oxidation state: in a salt it's usually smaller, and in an alloy it also counts how the atoms share the space.", "Our own script averages the atoms' charges, and gives any maximum of the density on a bond between two like atoms of a non-metal or metalloid to those atoms.", "Electrons between the atoms, as in an electride, count as an atom's unless the density has a maximum there.", "The values leave out spin–orbit coupling."], "structure": {"cell": {"a": 4.613, "c": 11.805}, "sites": [["Sr", "2a", 0, 0, 0], ["Ag", "2c", 0, 0.5, 0.25], ["Zn", "2d", 0, 0.5, 0.75], ["Sn", "4e", 0, 0, 0.3796]], "relaxed_in": "r²SCAN", "starting_structure": "a calculated one from the Open Quantum Materials Database"}, "values": {"mean_charges_e": {"Sr": 1.41, "Ag": -0.41, "Zn": 0.04, "Sn": -0.52}, "mean_basin_volumes_Å3": {"Sr": 20.9, "Ag": 24.0, "Zn": 19.3, "Sn": 30.7}}, "ground_state": {"method": "r²SCAN", "program": "our DFT code", "energy_above_hull_meV_per_atom": 5, "magnetic_order": "none"}, "run_times": {"this_property": ["Our DFT code, r²SCAN single point with Bader charges (5 atoms, 864 k-points): 25 s on 4 vCPUs (AMD EPYC)."]}}